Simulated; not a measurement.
{"formula": "Ga2O3", "space_group": "C2/m", "property": "the elastic constants, and the bulk, shear and Young's moduli", "method": {"name": "small strains, starting from the crystal as relaxed in optB86b-vdW", "program": "VASP 6.6.1", "run_in": "optB86b-vdW", "as_run": ["VASP strained the relaxed crystal, in optB86b-vdW."], "in_general": "The cell is strained slightly along each independent direction, its atoms are relaxed, and the elastic constants are read from the stresses, in the ground state's own method and magnetic order. The moduli are Hill's means for a dense polycrystal at 0 K. They say how a perfect crystal gives at first, and nothing of when it yields or breaks. Our DFT code, VASP or ABINIT gives the forces and stresses, and our own scripts fit the constants to them. Outside our DFT code they also relax the atoms, and they correct VASP's stress for its cutoff."}, "notes": ["VASP strained the relaxed crystal, in optB86b-vdW."], "values": {"bulk_modulus_in_GPa": 163, "shear_modulus_in_GPa": 71, "Young's_modulus_in_GPa": 185}, "structure": {"cell": {"a": 12.342, "b": 3.067, "c": 5.849, "beta": 103.77}, "sites": [["Ga", "4i", 0.0908, 0, 0.2953], ["Ga", "4i", 0.3412, 0, 0.1861], ["O", "4i", 0.1659, 0, 0.6094], ["O", "4i", 0.1731, 0, 0.0623], ["O", "4i", 0.4962, 0, 0.7554]], "relaxed_in": "optB86b-vdW", "starting_structure": "a measured one from the Crystallography Open Database"}, "notes_on_the_results": {"notes": ["Elastic constants in GPa (atoms relaxed under strains of about 1%, x along a and y in the plane of a and b): C₁₁ = 215, C₁₂ = 112, C₁₃ = 125, C₂₂ = 322, C₂₃ = 75.4, C₃₃ = 315, C₄₄ = 50.0, C₅₅ = 64.0, C₆₆ = 89.9, C₁₅ = −18.6, C₂₅ = 11.3, C₃₅ = 8.1, C₄₆ = 18.1.", "A polycrystal, by Hill's mean: bulk modulus 163 GPa, shear modulus 70.6 GPa, Young's modulus 185 GPa, Poisson's ratio 0.31."]}, "run_times": {"this_calculation": ["The learned potential PET-OMat, finite-difference Hessian to precondition DFT's relaxation, 9 runs (10 atoms): 7 to 9 s each on 4 vCPUs, summing to 74 s.", "VASP, optB86b-vdW relaxation in a fixed cell for the elastic constants, 9 runs (10 atoms, 200 k-points): from 2.4 min to 5.2 min (both of those: 3 steps) on 16 vCPUs, summing to 32 min.", "Together these used 8.7 vCPU-hours."]}}